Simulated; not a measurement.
{"formula": "NH4Cl", "space_group": "P-43m", "property": "the elastic constants, and the bulk, shear and Young's moduli", "method": {"name": "small strains, starting from the crystal as relaxed in revPBE", "program": "our DFT code", "run_in": "revPBE", "as_run": ["Our DFT code strained the relaxed crystal, in revPBE."], "in_general": "The cell is strained slightly along each independent direction, its atoms are relaxed, and the elastic constants are read from the stresses, in the ground state's own method and magnetic order. The moduli are Hill's means for a dense polycrystal at 0 K. They say how a perfect crystal gives at first, and nothing of when it yields or breaks. Our DFT code, VASP or ABINIT gives the forces and stresses, and our own scripts fit the constants to them. Outside our DFT code they also relax the atoms, and they correct VASP's stress for its cutoff.", "caveats": ["The moduli of chains, molecules or separate atoms can depend strongly on how dispersion forces are treated. In our tests on seven such crystals, rVV10 multiplied r²SCAN's bulk modulus by 1.0 to 2.1, most in a noble gas and least in those with hydrogen bonds.", "At room temperature it is cubic, with its NH₄ ions in two orientations at random. This is the cubic form that it takes when cold, in which they all have the same."]}, "notes": ["Our DFT code strained the relaxed crystal, in revPBE.", "The moduli of chains, molecules or separate atoms can depend strongly on how dispersion forces are treated. In our tests on seven such crystals, rVV10 multiplied r²SCAN's bulk modulus by 1.0 to 2.1, most in a noble gas and least in those with hydrogen bonds."], "caution": "Some of these results are doubtful; see the notes after them.", "values": {"bulk_modulus_in_GPa": 17, "shear_modulus_in_GPa": 7, "Young's_modulus_in_GPa": 19}, "structure": {"cell": {"a": 3.984}, "sites": [["N", "1a", 0, 0, 0], ["H", "4e", 0.1505, 0.1505, 0.1505], ["Cl", "1b", 0.5, 0.5, 0.5]], "relaxed_in": "revPBE", "starting_structure": "a calculated one from the Materials Project"}, "notes_on_the_results": {"notes": ["Elastic constants in GPa (atoms relaxed under strains of about 1%): C₁₁ = 36.9, C₁₂ = 6.5, C₄₄ = 4.0.", "A polycrystal, by Hill's mean: bulk modulus 16.6 GPa, shear modulus 7.1 GPa, Young's modulus 18.6 GPa, Poisson's ratio 0.31. The crystal is so anisotropic that the mean is only a rough guide, since Reuss's and Voigt's bounds put the shear modulus between 5.7 and 8.5 GPa."]}, "run_times": {"this_calculation": ["Our DFT code, revPBE relaxation in a fixed cell for the elastic constants, 2 runs (6 atoms, 250 k-points, 5 steps): 6 to 8 s each on 4 vCPUs."]}}